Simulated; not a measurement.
{"formula": "NiTe2Se2", "space_group": "C2/m", "property": "one free layer's structure and bands, and the energy to peel it off the crystal", "method": {"name": "r²SCAN+rVV10", "program": "dft", "known_error": "Layers with moments or a Hubbard U are all but untested against measurement, and in our tests of r²SCAN+rVV10 on others its exfoliation energies lay within the wide scatter of measurements for three crystals and 35% under the one measurement for a fourth, and of gapless layers only graphene has been compared, whose work function it put 0.3 eV too low."}, "notes": ["The layer's values leave out spin–orbit coupling.", "The free layer keeps the order of spins that it has within the crystal, and no other was tried.", "r²SCAN can give a metal moments that the real one lacks, so the layer's may be false, and so may the bands that it has with them.", "The shortest contact between the crystal's layers is Te–Se.", "The layer was relaxed with about 14 Å of vacuum between its images, keeping its symmetry, and wasn't tested for distortions or unstable vibrations. Its cell is converged to about 0.3% by its stress, with any steps made between relaxations in fixed cells.", "The space group and the ground state are the bulk crystal's, as are the sizes of the errors in the later notes, though their warnings about the method hold for the layer too."], "caution": "The crystal's structure or ground state is in some doubt; see the notes after the results.", "structure": {"free_layer": {"layer_group_in_its_standard_setting": "c2/m11", "cell": {"a": 3.846, "b": 5.415, "gamma": 110.8}, "columns": ["element", "x", "y", "height_Å", "moment_within_its_sphere_μB"], "atoms": [["Ni", 0.0, 0.0, 0.0, 0.26], ["Te", 0.4009, 0.8018, -1.42, 0.01], ["Te", 0.5991, 0.1982, 1.42, 0.01], ["Se", 0.1573, 0.3146, -1.766, -0.01], ["Se", 0.8427, 0.6854, 1.766, -0.01]], "relaxed_in": "r²SCAN+rVV10"}, "bulk_crystal": {"cell": {"a": 10.158, "b": 3.88, "c": 6.453, "beta": 95.17}, "sites": [["Ni", "2a", 0, 0, 0], ["Te", "4i", 0.3912, 0, 0.7805], ["Se", "4i", 0.1449, 0, 0.7282]], "relaxed_in": "r²SCAN+rVV10", "starting_structure": "a calculated one from the Alexandria database"}}, "values": {"exfoliation_energy_meV_per_Å2": 23.7, "exfoliation_energy_meV_per_atom": 94, "layer_band_gap_eV": 0.0, "layer_states_at_fermi_level_per_eV_per_atom": 0.48, "layer_work_function_eV": 5.09, "layer_magnetic_order": "ferromagnetic", "layer_net_moment_μB_per_formula_unit": 0.25, "layer_thickness_between_outermost_nuclei_Å": 3.53, "layer_strain_when_freed_percent": {"least": -0.9, "greatest": -0.3}, "layer_spacing_in_the_crystal_Å": 6.43, "shortest_contact_between_layers_Å": 3.8}, "ground_state": {"method": "r²SCAN+rVV10", "program": "dft", "energy_above_hull_meV_per_atom": 107, "magnetic_order": "ferromagnetic", "kind_of_order_is_decided_in_this_method": false}, "notes_on_the_results": {"notes": ["The remaining notes are on the crystal's structure and ground state.", "The magnetic order is undecided, since the lowest states are too close to rank with confidence. DFT often gives a metal weak moments that the real one lacks, so this one's may not be real."]}, "run_times": {"this_property": ["r²SCAN+rVV10 single point, 7 runs (5 atoms, spin-polarised): from 9 s (196 k-points, cell with vacuum) to 46 s (2,156 k-points) on 16 vCPUs (AMD EPYC), summing to 2.9 min.", "r²SCAN+rVV10 relaxation in a fixed cell, 4 runs (5 atoms, 196 k-points, spin-polarised, cell with vacuum): from 12 s to 30 s (both of those: 5 steps) on 16 vCPUs, summing to 75 s.", "r²SCAN+rVV10 single point with band energies (5 atoms, 225 k-points, bands at 186 k-points, spin-polarised, cell with vacuum): 13 s on 16 vCPUs (AMD EPYC).", "Together these used 69 vCPU-minutes."]}}